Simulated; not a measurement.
{"formula": "Ca2Al(SO4)2ClF2·4H2O", "space_group": "I4/m", "property": "surface energy and band edges", "of": {"face": "(1 0 0)", "termination": "O, with O2H2 at 0.42 Å beneath it as cut"}, "method": {"name": "r²SCAN on a slab, with HSE06 for the band edges that are marked so", "program": "dft", "known_error": "In our tests on ten faces, ionisation energies were on average 0.4 eV off in HSE06 and 0.8 in r²SCAN, and up to 1.1 and 1.7 too low (MgO), and seven faces' affinities 0.3 and 0.4 eV off on average, and up to 0.9 and 1.2; the surface energy is untested."}, "notes": ["The band edges are the crystal's own, and leave out the face's states in the gap.", "The cut breaks 4.4 Ca–O (2.36 Å) and 2.2 Al–O (1.92 Å) bonds per nm², for the two new faces together.", "The slab is bare and stoichiometric. A learned potential (PET-OMat) chose its cut and starting positions, from which r²SCAN relaxed it, with its middle held. A reconstruction may have been missed.", "The remaining notes are on the crystal's structure and ground state.", "The gap in r²SCAN is typically 20 to 30% too narrow, by our tests."], "caution": "Some of these results are doubtful; see the notes after them.", "values": {"surface_energy_J_per_m2": 0.44, "ionisation_energy_eV": 7.91, "electron_affinity_eV": 1.6, "ionisation_energy_hse06_eV": 8.56, "electron_affinity_hse06_eV": 1.29, "gap_at_face_eV": 5.74, "filled_surface_states_above_valence_top_eV": 0.58, "tensile_surface_stress_averaged_over_directions_N_per_m": 0.8, "outer_atoms_move_out_from_slab_middle_A": {"O": -0.18}}, "structure": {"cell": {"a": 6.842, "c": 13.266}, "sites": [["Ca", "4e", 0, 0, 0.2997], ["Al", "2a", 0, 0, 0], ["H", "16i", 0.1062, 0.3371, 0.0601], ["S", "4d", 0, 0.5, 0.25], ["Cl", "2b", 0, 0, 0.5], ["O", "8h", 0.0502, 0.2759, 0], ["O", "16i", 0.067, 0.6631, 0.3148], ["F", "4e", 0, 0, 0.1323]], "relaxed_in": "r²SCAN", "starting_structure": "a measured one from the Crystallography Open Database", "slab": {"atoms": 140, "thickness_A": 17.1, "surface_cell": {"a": 6.84, "b": 13.27, "gamma": 90.0}}}, "ground_state": {"method": "r²SCAN", "program": "dft", "energy_above_hull_meV_per_atom": 2, "magnetic_order": "none"}, "notes_on_the_results": {"notes": ["The gap is wider than any in our tests, so the band edges may be off by more than in those.", "Another cut of this face gives 0.33 J/m²."]}, "run_times": {"this_property": ["The learned potential PET-OMat, first guess at the structure, which DFT may not use (28 atoms): 14 s on 4 vCPUs (Intel Xeon).", "The learned potential PET-OMat, screening and relaxations of candidate slabs, 4 runs: from 5.7 min (at most 128 atoms, 1 face) to 16 min (at most 128 atoms, 9 faces) on 16 vCPUs (AMD EPYC), summing to 41 min.", "r²SCAN single point, 12 runs: from 12 s (84 atoms, 2 k-points, cell with vacuum) to 49 s (168 atoms, 6 k-points, cell with vacuum) on 16 vCPUs, summing to 5.5 min.", "r²SCAN single point, 4 runs: from 8 s (28 atoms, 48 k-points) to 18 s (56 atoms, 9 k-points, cell with vacuum) on 4 vCPUs (AMD EPYC), summing to 51 s.", "r²SCAN relaxation in a fixed cell, 8 runs (cell with vacuum): from 26 s (56 atoms, 9 k-points, 6 steps) to 2.4 min (140 atoms, 6 k-points, 9 steps) on 16 vCPUs, summing to 11 min.", "r²SCAN single point with band energies, 4 runs (cell with vacuum): from 46 s (84 atoms, 9 k-points, bands at 11 k-points) to 2.2 min (140 atoms, 6 k-points, bands at 14 k-points) on 16 vCPUs, summing to 7.3 min.", "r²SCAN single point with band energies, 2 runs (28 atoms, bands at 1 k-point): 5 s (16 k-points) and 5 s (3×3×3 k-mesh) on 4 vCPUs (AMD EPYC).", "HSE06 single point, 5 runs: from 17 s (28 atoms, 16 k-points) to 64 s (84 atoms, 2 k-points, cell with vacuum) on 16 vCPUs, summing to 3.5 min.", "Together these used 18 vCPU-hours.", "These runs were for 4 cuts of its faces together."]}}